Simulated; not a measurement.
{"formula": "KBiVCl6", "space_group": "P-31c", "property": "effective masses", "method": {"name": "r²SCAN+U+rVV10 without spin–orbit coupling or phonons, as the bare bands' conductivity masses, averaged over each edge's carriers at 300 K", "program": "The DFT code and BoltzTraP2 26.3.1"}, "notes": ["A carrier's mass is the harmonic mean over directions.", "The distance to the next band is the least at one k-point, among the states within 0.1 eV of the edge.", "A density-of-states mass is that of one band with both spins which would hold as many carriers.", "The moments are held in their order, which a real crystal may have lost at 300 K. Another order, even of nearly the same energy, can halve or double a heavy mass.", "These masses can depend strongly on the U, and with the same U two codes differed by a quarter in one of our tests. Real carriers in such a crystal may hop as small polarons, which are left out.", "The remaining notes are on the crystal's structure and ground state.", "In our tests on five chlorides and bromides, the gap in r²SCAN with a U was up to 1.5 eV too narrow.", "With spin–orbit coupling a gap in r²SCAN+U+rVV10 is usually too narrow, so it needn't be nearer the real one than the gap without.", "r²SCAN+U+rVV10 can choose the wrong magnetic order, or give one to a crystal that really has none."], "caution": "Some of these results are doubtful; see the notes after them.", "values": {"electron_mass_mₑ": 5.5, "electron_masses_by_direction_mₑ": {"in the ab plane": 5.2, "along c": 6.2}, "electron_density_of_states_mass_mₑ": 3.1, "effective_density_of_conduction_states_at_300_K_per_cm3": 1.4e+20, "conduction_bottom_at": "Γ", "distance_to_the_next_conduction_band_of_its_spin_eV": 0.0, "distance_to_the_conduction_bottom_of_the_other_spin_eV": 0.04, "hole_mass_mₑ": 17, "hole_masses_by_direction_mₑ": {"in the ab plane": 16, "along c": 18}, "hole_density_of_states_mass_mₑ": 6.0, "effective_density_of_valence_states_at_300_K_per_cm3": 3.7e+20, "valence_top_at": "Γ", "distance_to_the_next_valence_band_of_its_spin_eV": 0.0, "distance_to_the_valence_top_of_the_other_spin_eV": 1.96}, "structure": {"cell": {"a": 6.778, "c": 13.124}, "sites": [["K", "2b", 0, 0, 0], ["Bi", "2c", "1/3", "2/3", 0.25], ["V", "2d", "2/3", "1/3", 0.25], ["Cl", "12i", 0.0242, 0.379, 0.6376]], "relaxed_in": "r²SCAN+U+rVV10 (U = 1 eV on V)", "starting_structure": "a calculated one from the Alexandria database"}, "ground_state": {"method": "r²SCAN+U+rVV10", "program": "dft", "energy_above_hull_meV_per_atom": 27, "magnetic_order": "ferromagnetic", "kind_of_order_is_decided_in_this_method": false}, "notes_on_the_results": {"notes": ["Spin–orbit coupling, which is left out, takes much of r²SCAN+U+rVV10's gap, so the real masses may be far from these, and even several times lighter.", "The remaining notes are on the crystal's structure and ground state.", "The magnetic order is undecided, since the lowest states are too close to rank with confidence.", "The gap depends on the order: in r²SCAN+U+rVV10 and on the same k-points, another state, with opposed spins and no net moment, has a gap that is 0.06 eV wider."], "on_the_method": {"known_error": "We have no test on magnets or on bands as narrow as its electrons' and holes', whose masses depend strongly on the functional and the U, and whose real carriers often hop as small polarons."}}, "run_times": {"this_property": ["r²SCAN+U+rVV10 single point with band energies, 5 runs (18 atoms, 75 k-points, spin-polarised): from 23 s (bands at 24 k-points) to 3.0 min (bands at 320 k-points) on 16 vCPUs (Intel Xeon), summing to 5.7 min.", "BoltzTraP2, band interpolation and Boltzmann transport (18 atoms, 15 bands, 52 irreducible k-points): 6 s on 4 vCPUs (Intel Xeon).", "Together these used 92 vCPU-minutes."]}}